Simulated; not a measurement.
{"formula": "TiPt3Ga", "space_group": "C2/c", "property": "Bader charges", "method": {"name": "r²SCAN, with Bader's analysis of the density", "program": "our DFT code", "known_error": "In our tests on over 100 crystals, our DFT code's and VASP's mean charges of an element differed by 0.01 e in the median, and by about 0.3 e at most, in perchlorates, where our DFT code's match a calculation with all the electrons."}, "notes": ["Sites are numbered by element in the order of the structure's list, and are given only where an element's atoms differ by 0.05 e or more.", "A Bader charge is not an oxidation state: in a salt it's usually smaller, and in an alloy it also counts how the atoms share the space.", "Our own script averages the atoms' charges, and gives any maximum of the density on a bond between two like atoms of a non-metal or metalloid to those atoms.", "Electrons between the atoms, as in an electride, count as an atom's unless the density has a maximum there.", "The values leave out spin–orbit coupling."], "structure": {"cell": {"a": 4.635, "b": 14.511, "c": 4.633, "beta": 105.19}, "sites": [["Ti", "4e", 0, 0.1456, 0.25], ["Pt", "4e", 0, 0.5596, 0.25], ["Pt", "4e", 0, 0.7507, 0.25], ["Pt", "4e", 0, 0.9442, 0.25], ["Ga", "4e", 0, 0.3564, 0.25]], "relaxed_in": "r²SCAN", "starting_structure": "a calculated one from the Alexandria database"}, "values": {"mean_charges_e": {"Ti": 1.62, "Pt": -0.77, "Ga": 0.69}, "charges_of_unlike_sites_e": {"Pt1": -0.65, "Pt2": -0.94, "Pt3": -0.71}, "mean_basin_volumes_Å3": {"Ti": 8.9, "Pt": 18.3, "Ga": 11.3}}, "ground_state": {"method": "r²SCAN", "program": "our DFT code", "energy_above_hull_meV_per_atom": 37, "magnetic_order": "none"}, "run_times": {"this_property": ["Our DFT code, r²SCAN single point with Bader charges (10 atoms, 675 k-points): 21 s on 16 vCPUs (AMD EPYC)."]}}